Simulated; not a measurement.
{"formula": "CuAlCl4", "space_group": "P-42c", "property": "point defect", "of": {"defect": "interstitial Cl"}, "method": {"name": "DD-RSH-CAM supercell at one k-point, with the atoms held where r²SCAN left them after a search in PBEsol, and corrected for its size", "program": "VASP 6.6.1, with our DFT code for the band gap and the permittivities, and pydefect 0.10.1 for the correction"}, "notes": ["Charges from +1 to −1 were calculated, in a supercell of 48 atoms whose images lie 10.9 Å apart. There, at one mean-value k-point, away from Γ, VASP relaxed nine defect structures with PBEsol, and then, with r²SCAN, the best at each charge that the defect held. A relaxation stops, often at its first step in the second functional, once it is predicted to gain under 4 meV more in the first or 8 meV in the second, and that gain is counted. One that runs out of steps may have up to 50 meV left. The size correction (after Kumagai and Oba) uses a static permittivity of 4.1 to 5.4 by axis.", "Each charge's spin was chosen at a k-point that splits degenerate levels, and in PBEsol unless another came close there, so a higher one may be the true one. Only its likeliest places were calculated, so a lower one may have been missed. Only the nearest neighbours are listed, so longer bonds may be left out.", "The remaining notes are on the crystal's structure and ground state.", "r²SCAN puts Cu's and Ag's filled d levels too high, so such a compound's gap is typically 1 to 2 eV too narrow, and can close."], "values": {"host_band_gap_eV": 7.38, "stable_charges": [0, -1], "further_charges_may_be_stable": true, "transition_levels": [{"charges": "0/-1", "above_valence_band_eV": 4.41, "below_conduction_band_eV": 2.96}]}, "structure": {"cell": {"a": 5.432, "c": 10.016}, "sites": [["Cu", "2e", 0, 0, 0], ["Al", "2b", 0.5, 0, 0.25], ["Cl", "8n", 0.2329, 0.2711, 0.6278]], "relaxed_in": "r²SCAN", "starting_structure": "a calculated one from the Materials Project"}, "ground_state": {"method": "r²SCAN", "program": "our DFT code", "energy_above_hull_meV_per_atom": 0, "magnetic_order": "none"}, "notes_on_the_results": {"notes": ["VASP then ran DD-RSH-CAM on three of the defect's structures and on the perfect cell, with the atoms held. Those are the states that were stable in r²SCAN or might become so, and the hybrid hasn't tested any other charge. The valence-band top is the perfect cell's highest level, moved by r²SCAN's step from its k-point to the true top, and the gap of 7.4 eV is DD-RSH-CAM's by our DFT code. DD-RSH-CAM's share of exact exchange falls from 100% at short range to 34% at long range, which is the inverse of the crystal's electronic permittivity, and is half way between at 0.4 Å. In our tests DD-RSH-CAM gives Cu₂O its measured gap, but makes those of CuCl, CuBr and CuI 0.5 to 0.8 eV too wide.", "As the Fermi level rises through the gap, the defect's charge goes from 0 to −1. (0/−1) lies 4.41 eV above the valence-band top and 2.96 eV below the conduction-band bottom. No positive state was found to be stable in the gap (but no starting structure put a second hole into the first one's distortion).", "Counting from the valence-band top, the study from r²SCAN's energies, in HSE06's gap of 4.5 eV, has (0/−1) at 2.09 eV. That puts (0/−1) 2.40 eV below HSE06's conduction-band bottom. That study's energy at a charge of 0 isn't plain r²SCAN's, whose self-interaction tends to spread a carrier. The trapped hole's energy is taken from its orbital, as calculated in the same structure without that carrier.", "At a charge of −1, it has 1 Cu at 2.26 Å and 1 Al at 2.26 Å, and 2 Cl atoms have moved 0.8 to 0.9 Å away from it. At a charge of 0, with one unpaired electron and 88% of the atoms' spin on one Cu, it has 1 Cu at 2.21 Å and 1 Al at 2.33 Å, and 2 Cl atoms have moved 0.8 to 0.9 Å away from it.", "With self-interaction taken out, the study in r²SCAN traps a hole 2.09 eV from the valence-band top, at a charge of 0. Methods can differ by half an eV or more on such a carrier, even on one structure."], "on_the_method": {"known_error": "This sort of defect wasn't checked systematically, but donors' levels deeper than 0.1 eV were 0.4 eV from measured ones on average, and anion vacancies' 0.2 eV."}}, "run_times": {"this_property": ["Our DFT code, r²SCAN DFPT permittivity and Born charges with their ground state (12 atoms, 36 k-points, further k-points of its own for the field's response): 15 s on 16 vCPUs (AMD EPYC).", "Our DFT code, RPA@r²SCAN dielectric matrix at one q-point with its ground state (12 atoms, 2 k-points, 1,233 empty bands, 150 eV screening cutoff): 30 s on 16 vCPUs (Intel Xeon).", "Our DFT code, DD-RSH-CAM single point (12 atoms, 18 k-points): 34 s on 16 vCPUs (Intel Xeon).", "Our DFT code, DD-RSH-CAM's screened stand-in single point with band energies (12 atoms, 18 k-points, bands at 1 k-point): 32 s on 16 vCPUs (Intel Xeon).", "Our DFT code, r²SCAN single point (12 atoms, 36 k-points): 6 s on 4 vCPUs (Intel Xeon 6975P-C).", "Our DFT code, HSE06 single point with band energies (12 atoms, 18 k-points, bands at 1 k-point): 29 s on 16 vCPUs (AMD EPYC).", "Our DFT code, r²SCAN single point with band energies (12 atoms, 64 k-points, bands at 4 k-points): 13 s on 4 vCPUs (AMD EPYC).", "Our DFT code, r²SCAN DFPT Γ-point phonons, permittivity and Born charges with their ground state (12 atoms, 36 k-points, further k-points of its own for the field's response): 62 s on 4 vCPUs (Intel Xeon 6975P-C).", "pydefect, finite-size charge corrections, 15 runs: 2 to 5 s each on 4 vCPUs, summing to 44 s.", "Its runs, timed or not, include those on the perfect crystal, and the semilocal search for the defect's structures."]}}